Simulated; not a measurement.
{"formula": "K2ZnSnTe4", "space_group": "I-42m", "property": "Mössbauer parameters", "of": {"nucleus": "119Sn"}, "method": {"name": "r²SCAN+rVV10", "program": "dft", "known_error": "In our tests its isomer shifts missed 27 measured ones by 0.12 mm/s on average, and its splittings were typically a quarter off, and too large for tin(II)."}, "notes": ["The parameters are for atoms at rest. Velocities are for the γ ray of 23.87 keV. The splitting has the sign of eQVzz, for the excited level's tabulated quadrupole moment Q of −132 mb (Stone, IAEA, INDC(NDS)-0833, 2021).", "The isomer shift is against CaSnO₃ or SnO₂, from the density at the nucleus by a straight line that is fitted to the measured shifts of 27 sites. How well it ranks similar crystals hasn't been tested.", "Spin–orbit coupling is left out, which can move the gradients at and beside Sn and Te. In our tests it moved some heavy elements' by next to nothing, and Bi's in Bi₂Se₃ by over half.", "The remaining notes are on the crystal's structure and ground state.", "Without spin–orbit coupling, a narrow gap in r²SCAN+rVV10 of a compound of Sb, Te, Hg or Tl can be too wide as well as too narrow.", "With spin–orbit coupling a gap in r²SCAN+rVV10 is usually too narrow, so it needn't be nearer the real one than the gap without."], "values": {"sites": {"Sn": {"isomer_shift_mm_per_s": 1.84, "quadrupole_splitting_mm_per_s": 0.14, "Vzz_1e21_V_per_m2": -1.71, "asymmetry": 0, "Vzz_axis": "along c"}}}, "structure": {"cell": {"a": 8.568, "c": 7.097}, "sites": [["K", "4c", 0, 0.5, 0], ["Zn", "2a", 0, 0, 0], ["Sn", "2b", 0, 0, 0.5], ["Te", "8i", 0.1721, 0.1721, 0.2429]], "relaxed_in": "r²SCAN+rVV10", "starting_structure": "a calculated one, made by putting other elements into a structure from the Materials Project or the Crystallography Open Database and relaxing it with the learned potential PET-OMat"}, "ground_state": {"method": "r²SCAN+rVV10", "program": "dft", "energy_above_hull_meV_per_atom": 0, "magnetic_order": "none"}, "notes_on_the_results": {"notes": ["By Löwdin's projections, Sn's valence shell holds 1.38 s and 2.28 p electrons, of which the p orbital along the axis of Vzz holds 0.76 electrons, and the two across it 0.76 each on average. These counts move charge from anions to cations, so they compare only between sites with like neighbours, and to about 0.03 electron. In our tests an imbalance of under 0.2 electron followed the gradient poorly. In a few test crystals an s electron was worth about +3.6 mm/s of shift, and a p electron −0.4."]}, "run_times": {"this_property": ["r²SCAN+rVV10 single point with electric field gradients (8 atoms, 144 k-points): 26 s on 4 vCPUs (Intel Xeon).", "r²SCAN+rVV10 single point (8 atoms, 144 k-points): 38 s on 4 vCPUs (Intel Xeon).", "Together these used 4.3 vCPU-minutes."]}}